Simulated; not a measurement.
{"formula": "MgRh4Zn2Sn", "space_group": "R-3m", "property": "plasma frequency and Fermi velocity", "method": {"name": "r²SCAN", "program": "The DFT code and BoltzTraP2 26.3.1", "known_error": "In our tests on 28 metals, its plasma frequencies missed the measured ones by 13% in the median and were mostly too high, most of all in the magnets Fe and FeSn, at 1.7 and 2.6 times the measured."}, "notes": ["BoltzTraP2 interpolated the bands from 213 irreducible k-points. The sums over the Fermi surface are at 300 K, without spin–orbit coupling. The plasma frequency is Drude's, unscreened. All electrons are taken to have one mean free path λ, which isn't calculated. Correlations that make electrons heavier are left out."], "values": {"plasma_frequency_eV": 5.45, "rms_fermi_velocity_1e5_m_per_s": 7.47, "resistivity_times_mean_free_path_1e-16_ohm_m2": 13.0, "lowest_plasma_frequency_eV": 5.13, "highest_plasma_frequency_eV": 5.6, "resistivity_times_mean_free_path_along_best_axis_1e-16_ohm_m2": 12.5, "resistivity_times_mean_free_path_along_worst_axis_1e-16_ohm_m2": 14.1}, "structure": {"cell": {"a": 4.337, "c": 21.281}, "sites": [["Mg", "3a", 0, 0, 0], ["Rh", "6c", 0, 0, 0.126], ["Rh", "6c", 0, 0, 0.3765], ["Zn", "6c", 0, 0, 0.255], ["Sn", "3b", 0, 0, 0.5]], "relaxed_in": "r²SCAN", "starting_structure": "a calculated one from the Alexandria database"}, "ground_state": {"method": "r²SCAN", "program": "dft", "energy_above_hull_meV_per_atom": 11, "magnetic_order": "none"}, "notes_on_the_results": {"notes": ["The plasma frequency is 5.60 eV in the ab plane and 5.13 along c, with a root mean square of 5.45. On their own k-mesh, these sums have 0.29 states per eV and atom at the Fermi level.", "The resistivity times λ is 12.5 × 10⁻¹⁶ Ω m² in the ab plane and 14.1 along c, with a harmonic mean of 13.0."]}, "run_times": {"this_property": ["r²SCAN single point with band energies (8 atoms, 500 k-points, bands at 88 k-points): 16 s on 4 vCPUs (AMD EPYC).", "r²SCAN single point with band energies, 2 runs (8 atoms, 500 k-points): 9 s (bands at 213 k-points) and 12 s (bands at 320 k-points) on 16 vCPUs (AMD EPYC).", "BoltzTraP2, band interpolation and Boltzmann transport, 2 runs (8 atoms, 5 bands): 10 s (88 irreducible k-points) and 10 s (213 irreducible k-points) on 4 vCPUs (AMD EPYC).", "Together these used 8.0 vCPU-minutes."]}}